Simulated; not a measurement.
{"formula": "BiSbAs2", "space_group": "Pm", "property": "relaxed structure and formation energy", "method": {"name": "r²SCAN+rVV10", "program": "dft"}, "notes": ["A learned potential took the relaxation's first steps, and DFT finished it. No distortion of lower symmetry was looked for, except any that an order of spins or orbitals brings, so the crystal may be unstable against one.", "The values with spin–orbit coupling rest on a further run, with no atom moved. All the others leave it out. In our tests on four compounds of Pb, formation energies lay 0.12 eV per atom below measured enthalpies on average without the coupling, and 0.03 below with it.", "The hull is built from a list of measured and predicted phases of these elements, in the same method. Most of those were relaxed by a learned potential and then loosely by DFT, which in a few left the potential's cell as it was.", "Without spin–orbit coupling, which lowers free atoms of Tl, Pb, Bi and Po, the cohesive energy is too high.", "The states at the Fermi level are averaged over about 0.1 eV.", "A label such as As1 counts that element's sites, in the structure's order.", "Our list of phases has no other structure of this formula, so none was compared."], "values": {"formation_energy_eV_per_atom": -0.023, "energy_above_hull_meV_per_atom": 5, "cohesive_energy_eV_per_atom": 2.89, "band_gap_eV": 0.0, "states_at_fermi_level_per_eV_per_atom": 0.07, "unenhanced_sommerfeld_coefficient_mJ_per_K2_per_mol_of_atoms": 0.15, "density_g_per_cm3": 7.36, "volume_Å3_per_atom": 27.09, "magnetic_order": "none", "formation_energy_with_spin_orbit_eV_per_atom": 0.007, "band_gap_with_spin_orbit_eV": 0.0, "states_at_fermi_level_with_spin_orbit_per_eV_per_atom": 0.09, "dimensions_of_bonding": 3, "is_polar": true, "nearest_neighbours_Å": {"Sb–As": 2.7, "Bi–As": 2.81}, "neighbours": {"Bi": "6 As (3 at 2.81 to 2.82 and 3 at 3.24 to 3.25 Å)", "Sb": "6 As (3 at 2.70 to 2.73 and 3 at 3.33 to 3.36 Å) [SbAs₃ trigonal pyramid]", "As1": "4 Sb (2 at 2.73 and 2 at 3.33 Å) and 2 Bi at 2.82 and 3.24 Å", "As2": "2 Sb at 2.70 and 3.36 Å and 4 Bi (2 at 2.81 and 2 at 3.25 Å)"}, "lowest_mixture_of_other_formulas": [{"formula": "BiAs", "space_group": "R3m", "share_of_atoms": 0.5, "formation_energy_eV_per_atom": -0.046, "structure_is_by_analogy": true}, {"formula": "SbAs", "space_group": "R3m", "share_of_atoms": 0.5, "formation_energy_eV_per_atom": -0.011, "structure_is_from": "the Materials Project"}], "energy_above_that_mixture_meV_per_atom": 5}, "structure": {"cell": {"a": 4.388, "b": 4.115, "c": 6.025, "beta": 94.98}, "sites": [["Bi", "1a", 0, 0, 0], ["Sb", "1b", 0.4915, 0.5, 0.5066], ["As", "1a", 0.0816, 0, 0.4703], ["As", "1b", 0.564, 0.5, 0.9565]], "relaxed_in": "r²SCAN+rVV10", "before_relaxation": {"source": "a calculated one from the Alexandria database", "space_group": "Pm", "cell": {"a": 4.399, "b": 4.182, "c": 6.09, "beta": 94.5}, "sites": [["Bi", "1a", 0, 0, 0], ["Sb", "1b", 0.4923, 0.5, 0.5066], ["As", "1a", 0.0783, 0, 0.4712], ["As", "1b", 0.5603, 0.5, 0.9566]]}}, "notes_on_the_results": {"notes": ["Through its 6 As, Bi shares edges with 4 Bi and 8 Sb, and corners with 6 Bi (Bi–As–Bi 166 to 167°). Through its 6 As, Sb shares edges with 8 Bi and 4 Sb, and corners with 6 Sb (Sb–As–Sb 166 to 168°).", "The strongest bonds, judged by their lengths, form layers, but the longer bonds between those, of which the shortest is Bi–As at 3.24 Å, add up to enough for the network to count as three-dimensional. They wouldn't if all were about 0.1 Å longer, so calling it three-dimensional says little about how firmly the layers hold.", "The formation energy is relative to rhombohedral Bi, rhombohedral Sb and grey As.", "The relaxed crystal is itself among the listed phases, one from Alexandria.", "No moments survive from a start with parallel spins.", "It has no gap, as the valence and conduction bands overlap, by at least 0.31 eV.", "With spin–orbit coupling it has no gap, as the valence and conduction bands overlap by at least 0.44 eV. Without it there is none, as they overlap by at least 0.31 eV. The two overlaps come from different k-points, so a change in them needn't all be the coupling's."], "on_the_method": {"known_error": "On compounds with a large volume per atom in our tests, it missed measured formation enthalpies by 0.06 eV per atom and volumes by 1.7% on average. Its competing phases and elements may have used any of our builds. Put on one zero, their energies agreed within 0.13 meV per atom in nine of ten, but about one magnetic run in fifty ended in another state."}}, "run_times": {"relaxation_and_ground_state": ["The learned potential PET-MAD, first guess at the structure, which DFT may not use (4 atoms): 11 s on 4 vCPUs (Intel Xeon).", "r²SCAN+rVV10 single point, 3 runs (4 atoms): from 12 s (80 k-points, spin-polarised) to 20 s (288 k-points, spin-polarised, light settings) on 4 vCPUs (AMD EPYC), summing to 44 s.", "r²SCAN+rVV10 relaxation, 2 runs (4 atoms): 15 s (336 k-points, 9 steps) and 50 s (1,936 k-points, 8 steps) on 16 vCPUs (AMD EPYC).", "r²SCAN+rVV10 single point with band energies, 2 runs (4 atoms, 420 k-points): 11 s (bands at 570 k-points) and 17 s (bands at 1,918 k-points) on 16 vCPUs (AMD EPYC).", "r²SCAN+rVV10 single point with band energies, 2 runs (4 atoms, 420 k-points): 9 s (bands at 78 k-points) and 17 s (bands at 45 k-points) on 4 vCPUs (AMD EPYC).", "r²SCAN+rVV10 single point with density of states (4 atoms, 1,300 k-points): 14 s on 16 vCPUs (AMD EPYC).", "r²SCAN+rVV10+SOC single point with density of states (4 atoms, 1,300 k-points): 54 s on 16 vCPUs (AMD EPYC).", "r²SCAN+rVV10+SOC single point with band energies (4 atoms, 1,300 k-points, bands at 15 k-points): 32 s on 16 vCPUs (AMD EPYC).", "Together these used 57 vCPU-minutes."]}}